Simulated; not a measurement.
{"formula": "Ba2NiWO6", "space_group": "Fm-3m", "property": "relaxed structure and ground state", "method": {"name": "r²SCAN+D4", "program": "dft", "in_general": "The crystal is relaxed with density functional theory in a plane-wave PAW code, using r²SCAN+D4, with spin. That is r²SCAN, a meta-GGA functional, with the D4 correction for dispersion forces. DFT starts from a learned potential's guess (PET-MAD or PET-OMat) where that lies near the starting structure, and from the starting structure too where the guess goes far. A few collinear magnetic orders are tried wherever a moment survives, and the relaxation keeps the starting symmetry unless such an order lowers it. All this is at 0 K, for perfectly ordered crystals, without zero-point energy, spin–orbit coupling or a Hubbard U. D4 adds an attraction between pairs of atoms, whose strength goes by their elements, their numbers of neighbours and their estimated charges, and a term for triples. For many elements the pairs' strength can change abruptly with the number of neighbours, which put steps of up to 40 meV per atom in the energies of their measured crystals as we scaled the cells. Such steps turned up with Be, Na, Mg, K, Ca, Cr, Mn, Fe, Co, Ni, Rb, Sr, Tc, Ru, Pd, In, Sn, Cs, Ba, Eu, Re, Os, Tl and Pb, though seldom with some of them. Smaller ones, of up to about 7 meV per atom, also turned up with some of the other elements, most often Mo and W."}, "notes": ["The dispersion term of r²SCAN+D4 can change abruptly with an atom's number of neighbours. As we scaled measured crystals' cells, this put steps of up to 12 meV per atom in the energies of some with Ni, and of up to 10 meV per atom in the energies of some with Ba. We didn't check this crystal or its elements' references for such a step. One could make its cell and energy wrong."], "values": {"volume_Å3_per_atom": 13.05, "density_g_per_cm3": 7.8, "formation_energy_eV_per_atom": -2.663, "band_gap_eV": 3.04, "least_direct_gap_eV": 3.08, "magnetic_order": "antiferromagnetic", "net_spin_moment_μB_per_formula_unit": 0.0, "largest_atomic_spin_moment_μB": 1.68}, "structure": {"cell": {"a": 8.052}, "sites": [["Ba", "8c", 0.25, 0.25, 0.25], ["Ni", "4a", 0, 0, 0], ["W", "4b", 0.5, 0.5, 0.5], ["O", "24e", 0.2606, 0, 0]], "relaxed_in": "r²SCAN+D4", "starting_structure": "a measured one from the Crystallography Open Database", "before_relaxation": {"space_group": "Fm-3m", "cell": {"a": 8.064}, "sites": [["Ba", "8c", 0.25, 0.25, 0.25], ["Ni", "4a", 0, 0, 0], ["W", "4b", 0.5, 0.5, 0.5], ["O", "24e", 0.253, 0, 0]]}}, "measured": ["Measured at an unlisted temperature: a = 8.064 Å (Nomura and Kawakubo, Journal of the Physical Society of Japan 17, 1771, 1962; COD 1541639). The relaxed volume is 0.5% smaller. In the measured cell, the relaxed fractional coordinates put every atom within 0.07 Å of its measured place. One W atom's 6 nearest O in the measured crystal lie at a mean of 1.99 Å, and in the relaxed one the same atoms lie at a mean of 1.93 Å. One Ni atom's 6 nearest O in the measured crystal lie at a mean of 2.04 Å, and in the relaxed one the same atoms lie at a mean of 2.10 Å. Either the calculation or the measurement may be at fault, since published coordinates are often much less sure than the cell."], "notes_on_the_results": {"notes": ["Relaxed Ba₂NiWO₆: space group Fm-3m, 10 atoms in the primitive cell, 13.05 Å³ per atom, 7.80 g/cm³", "Neighbours: Ba has 12 O at 2.85 Å [BaO₁₂ cuboctahedron]. Ni has 6 O at 2.10 Å [NiO₆ octahedron]. W has 6 O at 1.93 Å [WO₆ octahedron]. O has 1 W at 1.93 Å, 1 Ni at 2.10 Å (W–O–Ni 180°) and 4 Ba at 2.85 Å. The shortest Ba–Ni distance is 3.49 Å and Ba–W 3.49 Å.", "Formation energy: −2.663 eV per atom, from bcc Ba (space group Im-3m), ferromagnetic fcc Ni (space group Fm-3m), bcc W (space group Im-3m) and O₂ molecules.", "Magnetism: antiferromagnetic, with no net moment. Spins are opposed in half of the Ni–Ni pairs at 5.69 Å and in all at 8.05 Å. The spins form alternating (111) layers, 4.6 Å apart. The moments within atomic spheres, whose radii are about 0.4 of each atom's shortest bond and so grow with it, are Ni ±1.68, O ±0.04 μB.", "This is the lowest state found from four collinear starts. On the structure relaxed from parallel spins, rougher runs with fewer k-points give the states these energies in meV per Ni, by the share of Ni–Ni pairs that are opposed: this order (half at 5.69 Å), −22; 2/3 at 5.69 Å, −1.2; parallel, 0; no moments, +1660. With the full k-points, and relaxed only where that promised a gain, this state lies 22 meV per Ni below parallel spins. Relaxing this order promised next to no gain, so its structure is the one to which the parallel start relaxed. In the list, the state at +1660 is a metal.", "Band gap (r²SCAN+D4): 3.04 eV, indirect. The least direct gap is 3.08 eV. That is in the zone of the magnetic cell, which is twice as large as the crystal's primitive cell and folds its bands."]}, "run_times": {"this_calculation": ["r²SCAN+D4 single point, 7 runs: from 7 s (10 atoms, 4×4×4 k-mesh, spin-polarised) to 19 s (20 atoms, 32 k-points, spin-polarised, light settings) on 4 vCPUs, summing to 86 s.", "r²SCAN+D4 single point (20 atoms, 256 k-points, spin-polarised): 11 s on 16 vCPUs (AMD EPYC).", "r²SCAN+D4 relaxation (10 atoms, 4×4×4 k-mesh, spin-polarised, 5 steps): 15 s on 4 vCPUs (Intel Xeon).", "r²SCAN+D4 single point with band energies, 3 runs (20 atoms, 256 k-points, spin-polarised): from 15 s (bands at 47 k-points) to 21 s (bands at 11 k-points) on 16 vCPUs (AMD EPYC), summing to 52 s.", "Together these used 24 vCPU-minutes."]}}